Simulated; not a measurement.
{"formula": "CuFe(PO4)2", "space_group": "P1", "property": "Bader charges", "method": {"name": "r²SCAN+U (U = 3 eV on Cu and 2.5 eV on Fe), with Bader's analysis of the density", "program": "our DFT code", "known_error": "In our tests on over 100 crystals, our DFT code's and VASP's mean charges of an element differed by 0.01 e in the median, and by about 0.3 e at most, in perchlorates, where our DFT code's match a calculation with all the electrons."}, "notes": ["Sites are numbered by element in the order of the structure's list, and are given only where an element's atoms differ by 0.05 e or more.", "A Bader charge is not an oxidation state: in a salt it's usually smaller, and in an alloy it also counts how the atoms share the space.", "Our own script averages the atoms' charges, and gives any maximum of the density on a bond between two like atoms of a non-metal or metalloid to those atoms.", "Electrons between the atoms, as in an electride, count as an atom's unless the density has a maximum there.", "The remaining notes are on the crystal's structure and ground state.", "r²SCAN+U can choose the wrong magnetic order, or give one to a crystal that really has none.", "With a U, an order of the d orbitals can distort a crystal far more than it really does."], "caution": "The crystal's structure or ground state is in some doubt; see the notes after the results.", "values": {"mean_charges_e": {"Cu": 1.45, "Fe": 2.07, "P": 3.89, "O": -1.41}, "charges_of_unlike_sites_e": {"Cu1": 1.6, "Cu2": 1.38, "Cu3": 1.38, "O1": -1.38, "O2": -1.39, "O3": -1.46, "O4": -1.47, "O5": -1.44, "O6": -1.4, "O7": -1.41, "O8": -1.46, "O9": -1.24, "O10": -1.44, "O11": -1.44, "O12": -1.5, "O13": -1.46, "O14": -1.41, "O15": -1.41, "O16": -1.47, "O17": -1.47, "O18": -1.45, "O19": -1.42, "O20": -1.41, "O21": -1.5, "O22": -1.41, "O23": -1.38, "O24": -1.09}, "mean_basin_volumes_Å3": {"Cu": 9.5, "Fe": 7.4, "P": 2.8, "O": 14.7}}, "structure": {"cell": {"a": 8.215, "b": 8.319, "c": 8.465, "alpha": 117.88, "beta": 91.78, "gamma": 118.67}, "sites": [["Cu", "1a", 0, 0, 0], ["Cu", "1a", 0.1416, 0.7201, 0.8714], ["Cu", "1a", 0.6399, 0.7144, 0.3576], ["Fe", "1a", 0.2837, 0.4259, 0.7144], ["Fe", "1a", 0.5014, 0.0076, 0.4988], ["Fe", "1a", 0.7827, 0.4262, 0.2215], ["P", "1a", 0.0819, 0.9249, 0.3249], ["P", "1a", 0.1987, 0.5014, 0.3867], ["P", "1a", 0.3861, 0.2019, 0.9041], ["P", "1a", 0.597, 0.9285, 0.1045], ["P", "1a", 0.6927, 0.5057, 0.6153], ["P", "1a", 0.8967, 0.2292, 0.8187], ["O", "1a", 0.0257, 0.5265, 0.3747], ["O", "1a", 0.0377, 0.8711, 0.1226], ["O", "1a", 0.0397, 0.4051, 0.7846], ["O", "1a", 0.1205, 0.1415, 0.4806], ["O", "1a", 0.1574, 0.2856, 0.2295], ["O", "1a", 0.2421, 0.5518, 0.5882], ["O", "1a", 0.2445, 0.0279, 0.9413], ["O", "1a", 0.2528, 0.9039, 0.3518], ["O", "1a", 0.2937, 0.3197, 0.8828], ["O", "1a", 0.3862, 0.7438, 0.9569], ["O", "1a", 0.3879, 0.681, 0.3865], ["O", "1a", 0.4367, 0.0946, 0.733], ["O", "1a", 0.5365, 0.5068, 0.7063], ["O", "1a", 0.5649, 0.3979, 0.0838], ["O", "1a", 0.6148, 0.1449, 0.1774], ["O", "1a", 0.6199, 0.902, 0.2713], ["O", "1a", 0.6689, 0.5338, 0.45], ["O", "1a", 0.678, 0.2931, 0.5475], ["O", "1a", 0.7189, 0.0335, 0.6417], ["O", "1a", 0.7423, 0.9166, 0.0015], ["O", "1a", 0.8541, 0.3388, 0.9949], ["O", "1a", 0.8923, 0.7468, 0.3284], ["O", "1a", 0.9011, 0.6931, 0.7659], ["O", "1a", 0.9861, 0.1017, 0.8292]], "relaxed_in": "r²SCAN+U (U = 3 eV on Cu and 2.5 eV on Fe)", "starting_structure": "a calculated one from the Alexandria database"}, "ground_state": {"method": "r²SCAN+U", "program": "our DFT code", "energy_above_hull_meV_per_atom": 113, "magnetic_order": "ferrimagnetic", "kind_of_order_is_decided_in_this_method": false}, "notes_on_the_results": {"notes": ["The remaining notes are on the crystal's structure and ground state.", "The crystal's relaxation moved far from the starting structure.", "The crystal's relaxation began in space group R3 with 36 atoms in the primitive cell, and didn't keep that symmetry.", "Another structure of this formula, one from Alexandria in space group P2_1/m, lies 22 meV per atom below the crystal.", "The magnetic order is undecided, since the lowest states are too close to rank with confidence.", "The ground state's Fermi level lies about 0.3 eV below a gap of about 0.5 eV, with 1 hole between them for every 36 atoms.", "The crystal comes out as a metal with its U, which suits insulators: a U favours moments, and an order of charges or orbitals that would open a gap can be missed."]}, "run_times": {"this_property": ["Our DFT code, r²SCAN+U single point with Bader charges (36 atoms, 6×6×6 k-mesh, spin-polarised): 13 min on 16 vCPUs (AMD EPYC)."]}}